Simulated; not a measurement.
{"formula": "BaNi2Al9", "space_group": "P6/mmm", "property": "electron–phonon coupling and superconductivity", "method": {"name": "Harmonic phonons and their coupling to the electrons by linear response in r²SCAN, without spin–orbit coupling, and then the isotropic Eliashberg equations, with an assumed μ* of 0.13, the conventional value (arXiv:cond-mat/9604124), which we take at the phonons' root mean square energy", "program": "dft", "known_error": "In our tests on 39 superconductors it gave 0.3 to 5.5 times the measured transition temperature, and typically 1.3 times, on 20 its λ was typically 1.5 times the value inferred from experiment, and a few metals that hardly superconduct, or don't, got transitions of up to 12 K."}, "notes": ["The mesh of phonons stands for a supercell 12 Å wide. The electrons' smearing of 0.4 eV, with which the phonons were calculated, can hide a weak charge-density wave. For the sums over the Fermi surface, the phonons and their coupling were interpolated onto a much denser mesh.", "Our own script gets the gap at 0 K, which is Δ and not 2Δ, from the isotropic transition by Mitrović's fit, the coherence length from that gap, and the penetration depth from λ and the plasma energy, as means over directions for a crystal without defects."], "caution": "Some of these results are doubtful; see the notes after them.", "structure": {"cell": {"a": 7.907, "c": 3.954}, "sites": [["Ba", "1a", 0, 0, 0], ["Ni", "2c", "1/3", "2/3", 0], ["Al", "3f", 0.5, 0, 0], ["Al", "6m", 0.2145, 0.429, 0.5]], "relaxed_in": "r²SCAN", "starting_structure": "a calculated one from the Materials Project"}, "values": {"electron_phonon_coupling_lambda": 0.42, "lambda_by_the_element_that_moves": {"Ba": 0.08, "Ni": 0.06, "Al": 0.27}, "three_lowest_branches_share_of_lambda_percent": 22, "most_strongly_coupled_share_of_the_zone_that_gives_half_of_lambda_percent": 43, "superconducting_temperature_K": 0.45, "superconducting_temperature_at_other_mu_star_K": {"0.10": 0.99, "0.16": 0.16}, "superconducting_temperature_anisotropic_K": 0.48, "superconducting_temperature_by_mcmillans_formula_K": 0.55, "superconducting_temperature_by_allen_and_dynes_formula_K": 0.56, "superconducting_gap_meV": 0.068, "london_penetration_depth_nm": 58, "coherence_length_nm": 1300, "sommerfeld_coefficient_with_phonon_enhancement_mJ_per_K2_per_mol_of_formula_units": 13, "states_of_both_spins_at_fermi_level_per_eV_per_atom": 0.34, "plasma_energy_eV": 4.1, "root_mean_square_fermi_speed_1e6_m_per_s": 0.58, "coupling_weighted_logarithmic_mean_phonon_energy_meV": 19, "coupling_weighted_root_mean_square_phonon_energy_meV": 24, "lambda_times_mean_square_phonon_energy_meV2": 250, "phonon_energy_below_which_half_of_lambda_lies_meV": 22, "highest_phonon_energy_meV": 57}, "ground_state": {"method": "r²SCAN", "program": "dft", "energy_above_hull_meV_per_atom": 0, "magnetic_order": "none"}, "notes_on_the_results": {"notes": ["The anisotropic transition temperature is from equations that let the gap vary over the Fermi surface, and follow the density of states away from the Fermi level. At a quarter of that temperature, the middle 90% of the states at the Fermi level have gaps of 0.056 to 0.083 meV, a spread of 38% of their mean. With a transition under 1 K, that spread is unsure, and isn't among the values.", "With an eighth of the points on the mesh for the Fermi surface, λ comes out 6% higher, and the transition 0.2 K higher. That is usually mostly the coarser mesh's own error, and no error bar. The full mesh's density of states is within 3% of the converged one. The phonons' own mesh wasn't refined. At q = (0, 0, 0.5) and q = (0.5, 0, 0.5) in the reciprocal axes of the cell that is given, where a distortion would double the primitive cell, the phonons are merely interpolated, so an instability there could be missed."]}, "run_times": {"this_property": ["r²SCAN single point, 2 runs (12 atoms): 8 s (54 k-points) and 18 s (637 k-points) on 4 vCPUs (AMD EPYC).", "r²SCAN relaxation (12 atoms, 250 k-points, 2 steps): 7 s on 16 vCPUs (AMD EPYC).", "r²SCAN DFPT electron–phonon coupling with its ground state, Boltzmann resistivity and Eliashberg equations (12 atoms, 324 k-points, 12-point q-mesh, 6,144-point fine k- and q-mesh): 48 min on 60 vCPUs (AMD EPYC).", "Together these used 49 vCPU-hours."]}}